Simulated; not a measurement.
{"formula": "V4Fe5Al", "space_group": "P4/mmm", "property": "Bader charges", "method": {"name": "r²SCAN, with Bader's analysis of the density", "program": "our DFT code", "known_error": "In our tests on over 100 crystals, our DFT code's and VASP's mean charges of an element differed by 0.01 e in the median, and by about 0.3 e at most, in perchlorates, where our DFT code's match a calculation with all the electrons."}, "notes": ["Sites are numbered by element in the order of the structure's list, and are given only where an element's atoms differ by 0.05 e or more.", "A Bader charge is not an oxidation state: in a salt it's usually smaller, and in an alloy it also counts how the atoms share the space.", "Our own script averages the atoms' charges, and gives any maximum of the density on a bond between two like atoms of a non-metal or metalloid to those atoms.", "Electrons between the atoms, as in an electride, count as an atom's unless the density has a maximum there.", "The remaining notes are on the crystal's structure and ground state.", "r²SCAN puts the magnetic metals Cr, Fe and Co too low in energy beside many of their compounds, so one that has been made can seem unstable, most of all where that element is among its competing phases.", "r²SCAN can give a metal moments that are too large, or that the real one lacks, and can choose the wrong order."], "structure": {"cell": {"a": 2.911, "c": 14.496}, "sites": [["V", "2g", 0, 0, 0.1021], ["V", "2g", 0, 0, 0.3059], ["Fe", "1c", 0.5, 0.5, 0], ["Fe", "2h", 0.5, 0.5, 0.2029], ["Fe", "2h", 0.5, 0.5, 0.3966], ["Al", "1b", 0, 0, 0.5]], "relaxed_in": "r²SCAN", "starting_structure": "a calculated one from the Alexandria database"}, "values": {"mean_charges_e": {"V": 0.85, "Fe": -0.99, "Al": 1.53}, "charges_of_unlike_sites_e": {"V1": 0.82, "V2": 0.88, "Fe1": -0.79, "Fe2": -0.77, "Fe3": -1.3}, "mean_basin_volumes_Å3": {"V": 10.3, "Fe": 14.9, "Al": 7.1}}, "ground_state": {"method": "r²SCAN", "program": "our DFT code", "energy_above_hull_meV_per_atom": 77, "magnetic_order": "antiferromagnetic"}, "run_times": {"this_property": ["Our DFT code, r²SCAN single point with Bader charges (20 atoms, 392 k-points, spin-polarised): 51 s on 16 vCPUs (AMD EPYC)."]}}